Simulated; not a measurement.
{"formula": "La3Sc2S7", "space_group": "Cm", "property": "electric field gradients and quadrupole couplings", "method": {"name": "r²SCAN", "program": "dft", "known_error": "In our tests on 74 crystals, 83 quadrupole couplings of various elements lay typically 10% from the measured ones, and within 25% four times in five, though small ones can be far off."}, "notes": ["The gradients are for atoms at rest. Vzz is the tensor's principal value of largest size. A coupling is the size of eQVzz/h, for the isotope's tabulated quadrupole moment Q (Stone, IAEA, INDC(NDS)-0833, 2021). A site's number counts its element's sites in the structure's order."], "caution": "Some of these results are doubtful; see the notes after them.", "values": {"sites": {"La1": {"Vzz_1e21_V_per_m2": -3.72, "asymmetry": 0.76, "isotope": "139La", "quadrupole_coupling_size_MHz": 18.5, "highest_NQR_line_MHz": 3.73}, "La2": {"Vzz_1e21_V_per_m2": -5.73, "asymmetry": 0.32, "isotope": "139La", "quadrupole_coupling_size_MHz": 28.5, "highest_NQR_line_MHz": 6.05}, "La3": {"Vzz_1e21_V_per_m2": 6.45, "asymmetry": 0.62, "isotope": "139La", "quadrupole_coupling_size_MHz": 32.1, "highest_NQR_line_MHz": 6.61}, "Sc1": {"Vzz_1e21_V_per_m2": 0.43, "asymmetry": 0.52, "Vzz_axis": "at 40° to its shortest bond (to S)", "isotope": "45Sc", "quadrupole_coupling_size_MHz": 2.3, "highest_NQR_line_MHz": 0.478}, "Sc2": {"Vzz_1e21_V_per_m2": -1.79, "asymmetry": 0.25, "Vzz_axis": "towards a neighbouring S", "isotope": "45Sc", "quadrupole_coupling_size_MHz": 9.53, "highest_NQR_line_MHz": 2.03}, "S1": {"Vzz_1e21_V_per_m2": -3.81, "asymmetry": 0.26, "isotope": "33S", "quadrupole_coupling_size_MHz": 6.39, "highest_NQR_line_MHz": 3.23}, "S2": {"Vzz_1e21_V_per_m2": -2.71, "asymmetry": 0.38, "isotope": "33S", "quadrupole_coupling_size_MHz": 4.54, "highest_NQR_line_MHz": 2.32}, "S3": {"Vzz_1e21_V_per_m2": -0.82, "asymmetry": 0.07, "isotope": "33S", "quadrupole_coupling_size_MHz": 1.38, "highest_NQR_line_MHz": 0.692}, "S4": {"Vzz_1e21_V_per_m2": -2.17, "asymmetry": 0.6, "isotope": "33S", "quadrupole_coupling_size_MHz": 3.64, "highest_NQR_line_MHz": 1.92}, "S5": {"Vzz_1e21_V_per_m2": 2.16, "asymmetry": 0.18, "isotope": "33S", "quadrupole_coupling_size_MHz": 3.62, "highest_NQR_line_MHz": 1.82}, "S6": {"Vzz_1e21_V_per_m2": 1.26, "asymmetry": 0.03, "isotope": "33S", "quadrupole_coupling_size_MHz": 2.12, "highest_NQR_line_MHz": 1.06}, "S7": {"Vzz_1e21_V_per_m2": -1.64, "asymmetry": 0.93, "isotope": "33S", "quadrupole_coupling_size_MHz": 2.75, "highest_NQR_line_MHz": 1.56}}}, "structure": {"cell": {"a": 12.622, "b": 3.897, "c": 11.829, "beta": 104.9}, "sites": [["La", "2a", 0, 0, 0], ["La", "2a", 0.1845, 0, 0.7528], ["La", "2a", 0.5787, 0, 0.3718], ["Sc", "2a", 0.7791, 0, 0.1595], ["Sc", "2a", 0.882, 0, 0.567], ["S", "2a", 0.1618, 0, 0.2193], ["S", "2a", 0.235, 0, 0.5203], ["S", "2a", 0.3935, 0, 0.1061], ["S", "2a", 0.5288, 0, 0.6147], ["S", "2a", 0.6481, 0, 0.9394], ["S", "2a", 0.8575, 0, 0.7735], ["S", "2a", 0.9084, 0, 0.3618]], "relaxed_in": "r²SCAN", "starting_structure": "a guess, made by putting other elements into another crystal's structure, and relaxing or resizing it with learned potentials"}, "ground_state": {"method": "r²SCAN", "program": "dft", "energy_above_hull_meV_per_atom": 17, "magnetic_order": "none"}, "notes_on_the_results": {"notes": ["At La1, La2, La3, S1, S2, S3, S4, S5, S6 and S7, a coarser mesh of k-points may change the gradient by up to a quarter, or by 0.04 × 10²¹ V/m² where it is small.", "Where the asymmetry is near 1, Vzz's sign and axis say little.", "The remaining notes are on the crystal's structure and ground state.", "Learned potentials relaxed some other structures of this formula and put them higher, and DFT didn't calculate them, so one may still be lower."]}, "run_times": {"this_property": ["r²SCAN single point with electric field gradients, 2 runs (12 atoms): 20 s (400 k-points) and 36 s (750 k-points) on 16 vCPUs (AMD EPYC)."]}}